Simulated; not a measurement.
{"formula": "LiLa2SbO6", "space_group": "P2_1/c", "property": "lattice thermal conductivity", "of": {"temperature_K": 300}, "method": {"name": "the phonons' Boltzmann equation with three-phonon, four-phonon and isotope scattering, and wave-like tunnelling between branches, on forces from r²SCAN", "program": "The DFT code, phono3py 4.13 and FourPhonon 1.3, with our own scripts for the force constants", "known_error": "In our test of r²SCAN near 300 K on 44 crystals that are bonded in three dimensions, it lay typically 13% above single crystals' measured values and 50% above polycrystals', and one in ten was off by a factor of 2."}, "notes": ["The conductivity is a mean over directions, for the perfect lattice as it is at 0 K, whether or not that survives to this temperature.", "The force constants were fitted to the forces in 70 randomly displaced supercells, with Born charges found by perturbation theory with r²SCAN.", "The strongest bonds set the cubic forces' share, which says little of a loosely held atom.", "The carriers' medians are weighted by the heat that each mode carries, and that of the free path needn't be the product of the other two. These medians follow whichever modes still carry the heat, so more scattering can raise them.", "Branches are counted from the lowest at each wavevector.", "The phonons' mesh has 315 wavevectors, and a listed mode's share of the heat is that of all its equivalent wavevectors together. The modes nearest Γ also stand for the longer waves that the mesh misses, so their shares, and those of the lowest frequencies, depend on the mesh.", "Tunnelling between branches is in the conductivity, and is left out of the shares of the heat and of the medians.", "Wavevectors q are in the reciprocal axes of the conventional cell.", "The values leave out spin–orbit coupling.", "The remaining notes are on the crystal's structure and ground state.", "The gap in r²SCAN is typically 20 to 30% too narrow, by our tests."], "values": {"conductivity_W_per_m_K": 2.6, "conductivity_by_axis_W_per_m_K": {"a": 2.9, "b": 2.0, "c": 2.7}, "principal_conductivities_W_per_m_K": [2.0, 2.7, 3.1], "isotopically_pure_conductivity_W_per_m_K": 2.6, "conductivity_in_100_nm_grains_W_per_m_K": 2.0, "conductivity_by_axis_within_one_100_nm_grain_W_per_m_K": {"a": 2.2, "b": 1.6, "c": 2.1}, "frequency_below_which_heat_is_carried_in_100_nm_grains_cm-1": {"50%": 57, "90%": 210}, "percent_of_heat_by_the_lowest_three_branches_in_100_nm_grains": 69, "lattice_thermal_diffusivity_mm2_per_s": 1.0, "isochoric_heat_capacity_MJ_per_m3_K": 2.57, "heat_carriers": {"median_free_path_nm": 29, "median_speed_km_per_s": 2.7, "median_lifetime_ps": 8.0, "percent_of_heat_capacity_that_carries_half_the_heat": 0.54}, "frequency_below_which_heat_is_carried_cm-1": {"50%": 51, "90%": 134}, "percent_of_heat_by_frequency_cm-1": {"0 to 50": 49, "50 to 100": 35, "100 to 150": 7, "150 to 200": 2, "200 to 250": 1, "250 to 300": 1, "300 to 350": 1, "350 to 400": 1, "over 400": 4}, "percent_of_heat_by_branch": {"1": 23, "2": 32, "3": 23, "4": 3, "5": 2, "6": 1, "7 to 60": 16}, "modes_that_carry_the_most_heat": [{"branch": 3, "at": "q = (1/9, 0, −1/5)", "equivalent_wavevectors": 2, "frequency_cm-1": 41, "speed_km_per_s": 5.2, "lifetime_ps": 19, "percent_of_heat": 3.9}, {"branch": 3, "at": "q = (1/9, 0, 0)", "equivalent_wavevectors": 2, "frequency_cm-1": 45, "speed_km_per_s": 5.2, "lifetime_ps": 18, "percent_of_heat": 3.9}, {"branch": 2, "at": "q = (0, 1/7, 0)", "equivalent_wavevectors": 2, "frequency_cm-1": 29, "speed_km_per_s": 3.3, "lifetime_ps": 33, "percent_of_heat": 3.3}, {"branch": 2, "at": "q = (0, 0, 1/5)", "equivalent_wavevectors": 2, "frequency_cm-1": 29, "speed_km_per_s": 3.3, "lifetime_ps": 36, "percent_of_heat": 3.2}, {"branch": 2, "at": "q = (1/9, 1/7, −1/5)", "equivalent_wavevectors": 4, "frequency_cm-1": 35, "speed_km_per_s": 3.1, "lifetime_ps": 20, "percent_of_heat": 2.8}, {"branch": 1, "at": "q = (0, 0, 1/5)", "equivalent_wavevectors": 2, "frequency_cm-1": 27, "speed_km_per_s": 3.1, "lifetime_ps": 31, "percent_of_heat": 2.4}, {"branch": 3, "at": "q = (1/9, 1/7, −1/5)", "equivalent_wavevectors": 4, "frequency_cm-1": 55, "speed_km_per_s": 4.6, "lifetime_ps": 7.3, "percent_of_heat": 2.2}, {"branch": 2, "at": "q = (1/9, 0, −1/5)", "equivalent_wavevectors": 2, "frequency_cm-1": 22, "speed_km_per_s": 3.0, "lifetime_ps": 31, "percent_of_heat": 2.1}], "heat_capacity_weighted_anharmonic_linewidth_percent_of_frequency": 3.7, "cubic_forces_at_classical_thermal_displacements_percent_of_harmonic": 15, "four_phonon_percent_of_heat_carrying_phonons_scattering": 7, "tunnelling_percent_of_conductivity": 14}, "structure": {"cell": {"a": 5.625, "b": 5.734, "c": 9.744, "beta": 125.01}, "sites": [["Li", "2a", 0, 0, 0], ["La", "4e", 0.2383, 0.0452, 0.749], ["Sb", "2d", 0.5, 0, 0.5], ["O", "4e", 0.1725, 0.1969, 0.4549], ["O", "4e", 0.2566, 0.718, 0.4507], ["O", "4e", 0.349, 0.0264, 0.2598]], "relaxed_in": "r²SCAN", "starting_structure": "a measured one from the Crystallography Open Database"}, "ground_state": {"method": "r²SCAN", "program": "dft", "energy_above_hull_meV_per_atom": 0, "magnetic_order": "none"}, "notes_on_the_results": {"notes": ["The direction of the lowest principal value lies along b.", "The conductivity would be 7% higher without four-phonon scattering, and unchanged in the relaxation-time approximation.", "Our own correction for the longest sound waves, which phono3py's mesh samples poorly, gives 16% of the conductivity.", "The grains' walls are taken to scatter every phonon. The conductivity in grains includes 0.36 W/(m K) of tunnelling, which was calculated again with the walls' scattering added to the modes' widths. The values by axis within one grain include tunnelling.", "Tunnelling isn't calculated again for the mean values without four-phonon scattering and with one isotope of each element, but is held at 0.36 W/(m K).", "By the fitted force constants, the lowest optical mode at Γ is 75 cm⁻¹, with 73% of its kinetic energy on La, 16% on Sb and 11% on O; and the lowest mode of the waves that double the cell, at q = (0, 0, 1/2), is 61 cm⁻¹, with 64% of its kinetic energy on La, 21% on Sb and 15% on O. A mode can be low because its atoms are heavy, so these shares needn't show which atom is held most loosely.", "A separate calculation of its harmonic spectrum, by frozen waves, found no imaginary mode at its own wavevectors."]}, "run_times": {"this_property": ["Drawing of randomly displaced supercells: 2 s on 4 vCPUs (AMD EPYC).", "r²SCAN single point, 74 runs: from 5 s (60 atoms, 2×2×2 k-mesh) to 27 s (100 atoms, 9 k-points) on 16 vCPUs (AMD EPYC), summing to 18 min.", "r²SCAN DFPT permittivity and Born charges with their ground state (20 atoms, 36 k-points, further k-points of its own for the field's response): 15 s on 16 vCPUs (AMD EPYC).", "phono3py and FourPhonon, phonon Boltzmann transport with three-phonon scattering and randomly sampled four-phonon processes, after a fit of force constants to given forces (20 atoms, 315 three-phonon q-points): 5.0 min on 16 vCPUs (Intel Xeon).", "Together these used 6.3 vCPU-hours."]}}